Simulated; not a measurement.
{"material": "monolayer PdSe₂ on Co(10-10)", "family": "contacts to monolayer semiconductors", "design": {"channel": "PdSe2", "contact": "Co", "face": "(10-10)"}, "system": "monolayer PdSe₂ on Co(10-10)", "channel": "PdSe₂", "contact": "Co", "contact_structure": "hcp", "contact_face": "(10-10)", "method": "One unstrained sheet on a slab of the contact, relaxed in r²SCAN+rVV10 by our DFT code, with 0.1 eV of Gaussian smearing, from a structure that the learned potential PET-MAD had chosen and relaxed. The free sheet's HSE06 band edges, with spin–orbit shifts from r²SCAN in VASP, are placed by the electrostatic potential at the sheet's innermost atoms. The values are the cells' weighted mean.", "check_against_measurements": {"summary": "Against published spectra of 18 monolayers on clean conductors (such as those of Bruix et al.), hole barriers were 0.20 eV off (root mean square, and 0.64 at worst), and the change from one channel to another 0.13 eV off, while three monolayer transistors' electron barriers (Xing et al. and Liu et al.) were 0.16 to 0.63 eV under the calculated ones. The change from one contact to another is much less sure: in those spectra it was 0.23 eV off, no better than predicting no change (0.20), and in devices, mostly of thicker flakes that were calculated as one sheet, it was 0.34 eV off against 0.42, a gain that rests on one laboratory's series, with only 5 of 14 large calculated changes measured at half their size or more. One more measured contact gave no result, as its relaxation didn't settle. A later comparison, with one spectrum each of MoSSe, WSSe, PtTe₂, phosphorene, arsenene and PbI₂ (such as that of Sakano et al.), was worse: their hole barriers were 0.38 eV off (0.73 for phosphorene), and a change of channel 0.41 eV, against 0.73 for predicting none. Beyond those, only the dichalcogenides of Mo and W, PtSe₂, InSe and GaSe were compared. The other properties, the metallic compounds and most of the other contacts weren't.", "properties": {"electron barrier": {"bar": "missed, with an error of 0.23 eV in a change of contact in spectra, against 0.20 for predicting no change, though it met the bar in devices and, over all the spectra, for a change of channel", "least_change_taken_as_resolved": "0.45 eV"}, "hole barrier": {"bar": "missed, with an error of 0.23 eV in a change of contact in spectra, against 0.20 for predicting no change, though it met the bar in devices and, over all the spectra, for a change of channel", "least_change_taken_as_resolved": "0.45 eV"}}, "failed": {"a barrier's change between two contacts, against spectra": "an error in a change of 0.23 eV, against a bar of 0.40 and 0.20 for predicting no change, though it beat that against devices"}}, "limits": "This is an ideal, clean and static contact to an undoped sheet, unlike a metal that is evaporated straight onto one. The free sheet's edges are moved rigidly, which leaves out the contact's screening of the gap and the mixing of their states. Barriers read from transistors can be far lower. Only pure Fe, Co and Ni have spin, and no charge density wave is looked for, though a contact's free top layer can relax into one. The sheet can shift one thin slab's work function by up to about 0.3 eV.", "caution": "Some of these results are doubtful; see the notes after them.", "definitions": "The electron barrier is the sheet's conduction edge less the Fermi level, and the hole barrier the Fermi level less its valence edge. The spacing is between the two facing planes of atoms. The work of separation parts the two without letting either relax.", "free_sheet": {"structure": "pentagonal", "lattice_A": [5.642, 5.847], "ionisation_energy_eV": 5.971, "electron_affinity_eV": 3.726}, "values": {"electron_barrier_eV": 1.119, "hole_barrier_eV": 1.126, "work_function_of_slab_underside_eV": 4.795, "vacuum_level_change_on_adding_sheet_eV": 0.436, "rigid_work_of_separation_J_per_m2": 3.765, "spacing_between_outer_planes_A": 1.577}, "cells": [{"contact_thickness": "8 planes", "contact_strains": [0.0239, -0.02], "area_A2": 98.95, "weight": 0.5, "values": {"electron_barrier_eV": 1.12, "hole_barrier_eV": 1.125, "work_function_of_slab_underside_eV": 4.806, "vacuum_level_change_on_adding_sheet_eV": 0.427, "rigid_work_of_separation_J_per_m2": 3.765, "spacing_between_outer_planes_A": 1.572}, "largest_force_eV_per_A": 0.015, "structure_from_learned_potential": {"cell_A": [[5.642, 5.847, 0.0], [-11.283, 5.847, 0.0], [0.0, 0.0, 25.005]], "symbols": ["Se", "Se", "Pd", "Pd", "Se", "Se", "Se", "Se", "Pd", "Pd", "Se", "Se", "Se", "Se", "Pd", "Pd", "Se", "Se", "Co", "Co", "Co", "Co", "Co", "Co", "Co", "Co", "Co", "Co", "Co", "Co", "Co", "Co", "Co", "Co", "Co", "Co", "Co", "Co", "Co", "Co", "Co", "Co", "Co", "Co", "Co", "Co", "Co", "Co", "Co", "Co", "Co", "Co", "Co", "Co", "Co", "Co", "Co", "Co", "Co", "Co", "Co", "Co", "Co", "Co", "Co", "Co", "Co", "Co", "Co", "Co", "Co", "Co", "Co", "Co", "Co", "Co", "Co", "Co", "Co", "Co", "Co", "Co", "Co", "Co", "Co", "Co", "Co", "Co", "Co", "Co", "Co", "Co", "Co", "Co", "Co", "Co", "Co", "Co"], "positions_A": [[-3.614, 10.485, 17.274], [-2.046, 14.312, 18.005], [-2.052, 10.953, 15.419], [1.446, 14.513, 15.776], [-1.053, 15.728, 15.072], [0.103, 12.519, 15.507], [2.657, 4.716, 17.767], [3.862, 7.798, 17.95], [3.742, 6.136, 15.907], [7.446, 8.652, 16.347], [5.347, 9.058, 15.02], [7.177, 6.433, 15.359], [3.163, 10.082, 17.73], [3.585, 13.231, 15.804], [3.609, 10.846, 15.437], [7.766, 14.234, 16.247], [5.869, 15.329, 15.181], [6.782, 12.166, 15.261], [2.894, 2.958, 13.738], [-0.006, -0.034, 13.79], [1.138, 4.64, 13.721], [-1.674, 1.787, 13.735], [-0.619, 6.457, 13.775], [-3.428, 3.499, 13.69], [-2.297, 8.173, 13.702], [-5.045, 5.318, 13.743], [-3.894, 9.985, 13.637], [-6.792, 6.996, 13.686], [-9.018, 6.466, 13.133], [-6.17, 9.342, 12.988], [0.609, 2.348, 13.063], [3.402, 5.284, 13.115], [-1.166, 4.1, 13.054], [1.717, 7.02, 13.142], [-2.829, 5.845, 13.071], [-5.692, 2.88, 13.08], [-4.511, 7.615, 13.138], [-7.336, 4.661, 12.988], [-7.616, 7.893, 11.666], [-4.795, 10.816, 11.666], [1.974, 3.8, 11.666], [-0.846, 0.877, 11.666], [0.282, 5.554, 11.666], [-2.539, 2.631, 11.666], [-1.41, 7.308, 11.666], [-4.231, 4.385, 11.666], [-3.103, 9.062, 11.666], [-5.924, 6.139, 11.666], [-8.18, 5.554, 11.012], [-5.36, 8.478, 11.012], [1.41, 1.462, 11.012], [4.231, 4.385, 11.012], [-0.282, 3.216, 11.012], [2.539, 6.139, 11.012], [-1.974, 4.97, 11.012], [0.846, 7.893, 11.012], [-3.667, 6.724, 11.012], [-6.488, 3.8, 11.012], [-6.77, 7.016, 9.598], [-3.949, 9.939, 9.598], [2.821, 2.923, 9.598], [0.0, 0.0, 9.598], [1.128, 4.677, 9.598], [-1.692, 1.754, 9.598], [-0.564, 6.431, 9.598], [-3.385, 3.508, 9.598], [-2.257, 8.185, 9.598], [-5.077, 5.262, 9.598], [-7.334, 4.677, 8.962], [-4.513, 7.6, 8.962], [-9.026, 6.431, 8.962], [-6.206, 9.354, 8.962], [0.564, 2.339, 8.962], [3.385, 5.262, 8.962], [-1.128, 4.093, 8.962], [1.692, 7.016, 8.962], [-2.821, 5.847, 8.962], [-5.642, 2.923, 8.962], [-5.924, 6.139, 7.516], [-3.103, 9.062, 7.516], [-7.616, 7.893, 7.516], [-4.795, 10.816, 7.516], [1.974, 3.8, 7.516], [-0.846, 0.877, 7.516], [0.282, 5.554, 7.516], [-2.539, 2.631, 7.516], [-1.41, 7.308, 7.516], [-4.231, 4.385, 7.516], [-6.488, 3.8, 7.0], [-3.667, 6.724, 7.0], [-8.18, 5.554, 7.0], [-5.36, 8.478, 7.0], [1.41, 1.462, 7.0], [4.231, 4.385, 7.0], [-0.282, 3.216, 7.0], [2.539, 6.139, 7.0], [-1.974, 4.97, 7.0], [0.846, 7.893, 7.0]]}, "structure_after_dft": {"cell_A": [[5.642, 5.847, 0.0], [-11.283, 5.847, 0.0], [0.0, 0.0, 25.005]], "symbols": ["Se", "Se", "Pd", "Pd", "Se", "Se", "Se", "Se", "Pd", "Pd", "Se", "Se", "Se", "Se", "Pd", "Pd", "Se", "Se", "Co", "Co", "Co", "Co", "Co", "Co", "Co", "Co", "Co", "Co", "Co", "Co", "Co", "Co", "Co", "Co", "Co", "Co", "Co", "Co", "Co", "Co", "Co", "Co", "Co", "Co", "Co", "Co", "Co", "Co", "Co", "Co", "Co", "Co", "Co", "Co", "Co", "Co", "Co", "Co", "Co", "Co", "Co", "Co", "Co", "Co", "Co", "Co", "Co", "Co", "Co", "Co", "Co", "Co", "Co", "Co", "Co", "Co", "Co", "Co", "Co", "Co", "Co", "Co", "Co", "Co", "Co", "Co", "Co", "Co", "Co", "Co", "Co", "Co", "Co", "Co", "Co", "Co", "Co", "Co"], "positions_A": [[-3.288, 10.589, 17.461], [-2.065, 14.258, 18.185], [-1.899, 10.994, 15.491], [1.625, 14.543, 16.083], [-0.544, 15.664, 15.306], [0.312, 12.544, 15.643], [2.672, 4.675, 18.013], [3.933, 7.56, 17.826], [3.32, 5.627, 15.652], [7.624, 8.787, 16.362], [5.346, 9.002, 15.214], [7.353, 6.541, 15.495], [3.173, 9.821, 17.859], [3.622, 13.095, 16.139], [3.547, 10.729, 15.544], [7.839, 14.12, 16.191], [5.762, 15.209, 15.343], [6.574, 12.085, 15.664], [2.936, 3.003, 13.915], [-0.036, -0.006, 13.92], [1.163, 4.619, 13.906], [-1.718, 1.71, 13.857], [-0.656, 6.426, 13.89], [-3.398, 3.512, 13.781], [-2.241, 8.261, 13.996], [-5.104, 5.249, 13.86], [-3.913, 9.951, 13.811], [-6.788, 7.02, 13.784], [-9.015, 6.441, 13.134], [-6.191, 9.34, 13.032], [0.571, 2.34, 13.092], [3.382, 5.277, 13.069], [-1.151, 4.127, 13.105], [1.676, 6.978, 13.186], [-2.837, 5.835, 13.123], [-5.657, 2.887, 13.082], [-4.484, 7.601, 13.166], [-7.353, 4.651, 13.014], [-7.616, 7.893, 11.738], [-4.795, 10.816, 11.738], [1.974, 3.8, 11.738], [-0.846, 0.877, 11.738], [0.282, 5.554, 11.738], [-2.539, 2.631, 11.738], [-1.41, 7.308, 11.738], [-4.231, 4.385, 11.738], [-3.103, 9.062, 11.738], [-5.924, 6.139, 11.738], [-8.18, 5.554, 10.989], [-5.36, 8.478, 10.989], [1.41, 1.462, 10.989], [4.231, 4.385, 10.989], [-0.282, 3.216, 10.989], [2.539, 6.139, 10.989], [-1.974, 4.97, 10.989], [0.846, 7.893, 10.989], [-3.667, 6.724, 10.989], [-6.488, 3.8, 10.989], [-6.77, 7.016, 9.578], [-3.949, 9.939, 9.578], [2.821, 2.923, 9.578], [0.0, 0.0, 9.578], [1.128, 4.677, 9.578], [-1.692, 1.754, 9.578], [-0.564, 6.431, 9.578], [-3.385, 3.508, 9.578], [-2.257, 8.185, 9.578], [-5.077, 5.262, 9.578], [-7.334, 4.677, 8.839], [-4.513, 7.6, 8.839], [-9.026, 6.431, 8.839], [-6.206, 9.354, 8.839], [0.564, 2.339, 8.839], [3.385, 5.262, 8.839], [-1.128, 4.093, 8.839], [1.692, 7.016, 8.839], [-2.821, 5.847, 8.839], [-5.642, 2.923, 8.839], [-5.924, 6.139, 7.427], [-3.103, 9.062, 7.427], [-7.616, 7.893, 7.427], [-4.795, 10.816, 7.427], [1.974, 3.8, 7.427], [-0.846, 0.877, 7.427], [0.282, 5.554, 7.427], [-2.539, 2.631, 7.427], [-1.41, 7.308, 7.427], [-4.231, 4.385, 7.427], [-6.488, 3.8, 6.793], [-3.667, 6.724, 6.793], [-8.18, 5.554, 6.793], [-5.36, 8.478, 6.793], [1.41, 1.462, 6.793], [4.231, 4.385, 6.793], [-0.282, 3.216, 6.793], [2.539, 6.139, 6.793], [-1.974, 4.97, 6.793], [0.846, 7.893, 6.793]]}}, {"contact_thickness": "10 planes", "contact_strains": [0.0239, -0.02], "area_A2": 98.95, "weight": 0.5, "values": {"electron_barrier_eV": 1.118, "hole_barrier_eV": 1.127, "work_function_of_slab_underside_eV": 4.784, "vacuum_level_change_on_adding_sheet_eV": 0.446, "rigid_work_of_separation_J_per_m2": 3.765, "spacing_between_outer_planes_A": 1.582}, "largest_force_eV_per_A": 0.035, "structure_from_learned_potential": {"cell_A": [[5.642, 5.847, 0.0], [-11.283, 5.847, 0.0], [0.0, 0.0, 27.103]], "symbols": ["Se", "Se", "Pd", "Pd", "Se", "Se", "Se", "Se", "Pd", "Pd", "Se", "Se", "Se", "Se", "Pd", "Pd", "Se", "Se", "Co", "Co", "Co", "Co", "Co", "Co", "Co", "Co", "Co", "Co", "Co", "Co", "Co", "Co", "Co", "Co", "Co", "Co", "Co", "Co", "Co", "Co", "Co", "Co", "Co", "Co", "Co", "Co", "Co", "Co", "Co", "Co", "Co", "Co", "Co", "Co", "Co", "Co", "Co", "Co", "Co", "Co", "Co", "Co", "Co", "Co", "Co", "Co", "Co", "Co", "Co", "Co", "Co", "Co", "Co", "Co", "Co", "Co", "Co", "Co", "Co", "Co", "Co", "Co", "Co", "Co", "Co", "Co", "Co", "Co", "Co", "Co", "Co", "Co", "Co", "Co", "Co", "Co", "Co", "Co", "Co", "Co", "Co", "Co", "Co", "Co", "Co", "Co", "Co", "Co", "Co", "Co", "Co", "Co", "Co", "Co", "Co", "Co", "Co", "Co"], "positions_A": [[-3.674, 10.527, 19.332], [-2.061, 14.385, 20.103], [-2.075, 10.931, 17.488], [1.317, 14.535, 17.864], [-1.082, 15.767, 17.15], [0.075, 12.485, 17.61], [2.578, 4.751, 19.827], [3.791, 7.833, 20.054], [3.704, 6.183, 17.999], [7.457, 8.661, 18.404], [5.339, 9.067, 17.103], [7.184, 6.44, 17.42], [3.14, 10.125, 19.814], [3.454, 13.263, 17.911], [3.602, 10.878, 17.513], [7.725, 14.277, 18.337], [5.828, 15.325, 17.246], [6.767, 12.196, 17.329], [2.889, 2.959, 15.814], [-0.007, -0.03, 15.857], [1.132, 4.657, 15.793], [-1.677, 1.793, 15.815], [-0.615, 6.446, 15.817], [-3.435, 3.499, 15.769], [-2.313, 8.152, 15.784], [-5.043, 5.325, 15.822], [-3.89, 9.985, 15.713], [-6.782, 7.003, 15.762], [-9.016, 6.467, 15.188], [-6.17, 9.343, 15.07], [0.6, 2.356, 15.136], [3.401, 5.282, 15.179], [-1.171, 4.1, 15.122], [1.72, 7.023, 15.198], [-2.831, 5.847, 15.135], [-5.7, 2.879, 15.143], [-4.513, 7.621, 15.18], [-7.329, 4.664, 15.061], [-7.616, 7.893, 13.751], [-4.795, 10.816, 13.751], [1.974, 3.8, 13.751], [-0.846, 0.877, 13.751], [0.282, 5.554, 13.751], [-2.539, 2.631, 13.751], [-1.41, 7.308, 13.751], [-4.231, 4.385, 13.751], [-3.103, 9.062, 13.751], [-5.924, 6.139, 13.751], [-8.18, 5.554, 13.081], [-5.36, 8.478, 13.081], [1.41, 1.462, 13.081], [4.231, 4.385, 13.081], [-0.282, 3.216, 13.081], [2.539, 6.139, 13.081], [-1.974, 4.97, 13.081], [0.846, 7.893, 13.081], [-3.667, 6.724, 13.081], [-6.488, 3.8, 13.081], [-6.77, 7.016, 11.671], [-3.949, 9.939, 11.671], [2.821, 2.923, 11.671], [0.0, 0.0, 11.671], [1.128, 4.677, 11.671], [-1.692, 1.754, 11.671], [-0.564, 6.431, 11.671], [-3.385, 3.508, 11.671], [-2.257, 8.185, 11.671], [-5.077, 5.262, 11.671], [-7.334, 4.677, 11.013], [-4.513, 7.6, 11.013], [-9.026, 6.431, 11.013], [-6.206, 9.354, 11.013], [0.564, 2.339, 11.013], [3.385, 5.262, 11.013], [-1.128, 4.093, 11.013], [1.692, 7.016, 11.013], [-2.821, 5.847, 11.013], [-5.642, 2.923, 11.013], [-5.924, 6.139, 9.599], [-3.103, 9.062, 9.599], [-7.616, 7.893, 9.599], [-4.795, 10.816, 9.599], [1.974, 3.8, 9.599], [-0.846, 0.877, 9.599], [0.282, 5.554, 9.599], [-2.539, 2.631, 9.599], [-1.41, 7.308, 9.599], [-4.231, 4.385, 9.599], [-6.488, 3.8, 8.959], [-3.667, 6.724, 8.959], [-8.18, 5.554, 8.959], [-5.36, 8.478, 8.959], [1.41, 1.462, 8.959], [4.231, 4.385, 8.959], [-0.282, 3.216, 8.959], [2.539, 6.139, 8.959], [-1.974, 4.97, 8.959], [0.846, 7.893, 8.959], [-5.077, 5.262, 7.519], [-2.257, 8.185, 7.519], [-6.77, 7.016, 7.519], [-3.949, 9.939, 7.519], [2.821, 2.923, 7.519], [0.0, 0.0, 7.519], [1.128, 4.677, 7.519], [-1.692, 1.754, 7.519], [-0.564, 6.431, 7.519], [-3.385, 3.508, 7.519], [-5.642, 2.923, 7.0], [-2.821, 5.847, 7.0], [-7.334, 4.677, 7.0], [-4.513, 7.6, 7.0], [-9.026, 6.431, 7.0], [-6.206, 9.354, 7.0], [0.564, 2.339, 7.0], [3.385, 5.262, 7.0], [-1.128, 4.093, 7.0], [1.692, 7.016, 7.0]]}, "structure_after_dft": {"cell_A": [[5.642, 5.847, 0.0], [-11.283, 5.847, 0.0], [0.0, 0.0, 27.103]], "symbols": ["Se", "Se", "Pd", "Pd", "Se", "Se", "Se", "Se", "Pd", "Pd", "Se", "Se", "Se", "Se", "Pd", "Pd", "Se", "Se", "Co", "Co", "Co", "Co", "Co", "Co", "Co", "Co", "Co", "Co", "Co", "Co", "Co", "Co", "Co", "Co", "Co", "Co", "Co", "Co", "Co", "Co", "Co", "Co", "Co", "Co", "Co", "Co", "Co", "Co", "Co", "Co", "Co", "Co", "Co", "Co", "Co", "Co", "Co", "Co", "Co", "Co", "Co", "Co", "Co", "Co", "Co", "Co", "Co", "Co", "Co", "Co", "Co", "Co", "Co", "Co", "Co", "Co", "Co", "Co", "Co", "Co", "Co", "Co", "Co", "Co", "Co", "Co", "Co", "Co", "Co", "Co", "Co", "Co", "Co", "Co", "Co", "Co", "Co", "Co", "Co", "Co", "Co", "Co", "Co", "Co", "Co", "Co", "Co", "Co", "Co", "Co", "Co", "Co", "Co", "Co", "Co", "Co", "Co", "Co"], "positions_A": [[-3.336, 10.58, 19.551], [-2.07, 14.267, 20.315], [-1.922, 10.986, 17.592], [1.591, 14.524, 18.168], [-0.588, 15.633, 17.419], [0.275, 12.517, 17.784], [2.635, 4.668, 20.117], [3.933, 7.532, 19.919], [3.293, 5.615, 17.752], [7.6, 8.749, 18.499], [5.355, 8.991, 17.321], [7.312, 6.508, 17.63], [3.196, 9.804, 19.967], [3.593, 13.09, 18.23], [3.564, 10.72, 17.656], [7.834, 14.114, 18.303], [5.767, 15.208, 17.452], [6.558, 12.085, 17.775], [2.948, 3.021, 16.053], [-0.048, -0.03, 16.031], [1.156, 4.619, 16.011], [-1.714, 1.712, 15.956], [-0.656, 6.423, 15.991], [-3.401, 3.515, 15.894], [-2.238, 8.263, 16.093], [-5.116, 5.253, 15.976], [-3.913, 9.955, 15.914], [-6.788, 7.02, 15.895], [-9.016, 6.442, 15.261], [-6.187, 9.337, 15.137], [0.579, 2.336, 15.202], [3.38, 5.279, 15.174], [-1.152, 4.124, 15.213], [1.677, 6.979, 15.303], [-2.842, 5.836, 15.242], [-5.654, 2.885, 15.19], [-4.484, 7.603, 15.283], [-7.353, 4.652, 15.119], [-7.616, 7.893, 13.85], [-4.795, 10.816, 13.85], [1.974, 3.8, 13.85], [-0.846, 0.877, 13.85], [0.282, 5.554, 13.85], [-2.539, 2.631, 13.85], [-1.41, 7.308, 13.85], [-4.231, 4.385, 13.85], [-3.103, 9.062, 13.85], [-5.924, 6.139, 13.85], [-8.18, 5.554, 13.088], [-5.36, 8.478, 13.088], [1.41, 1.462, 13.088], [4.231, 4.385, 13.088], [-0.282, 3.216, 13.088], [2.539, 6.139, 13.088], [-1.974, 4.97, 13.088], [0.846, 7.893, 13.088], [-3.667, 6.724, 13.088], [-6.488, 3.8, 13.088], [-6.77, 7.016, 11.695], [-3.949, 9.939, 11.695], [2.821, 2.923, 11.695], [0.0, 0.0, 11.695], [1.128, 4.677, 11.695], [-1.692, 1.754, 11.695], [-0.564, 6.431, 11.695], [-3.385, 3.508, 11.695], [-2.257, 8.185, 11.695], [-5.077, 5.262, 11.695], [-7.334, 4.677, 10.953], [-4.513, 7.6, 10.953], [-9.026, 6.431, 10.953], [-6.206, 9.354, 10.953], [0.564, 2.339, 10.953], [3.385, 5.262, 10.953], [-1.128, 4.093, 10.953], [1.692, 7.016, 10.953], [-2.821, 5.847, 10.953], [-5.642, 2.923, 10.953], [-5.924, 6.139, 9.543], [-3.103, 9.062, 9.543], [-7.616, 7.893, 9.543], [-4.795, 10.816, 9.543], [1.974, 3.8, 9.543], [-0.846, 0.877, 9.543], [0.282, 5.554, 9.543], [-2.539, 2.631, 9.543], [-1.41, 7.308, 9.543], [-4.231, 4.385, 9.543], [-6.488, 3.8, 8.805], [-3.667, 6.724, 8.805], [-8.18, 5.554, 8.805], [-5.36, 8.478, 8.805], [1.41, 1.462, 8.805], [4.231, 4.385, 8.805], [-0.282, 3.216, 8.805], [2.539, 6.139, 8.805], [-1.974, 4.97, 8.805], [0.846, 7.893, 8.805], [-5.077, 5.262, 7.392], [-2.257, 8.185, 7.392], [-6.77, 7.016, 7.392], [-3.949, 9.939, 7.392], [2.821, 2.923, 7.392], [0.0, 0.0, 7.392], [1.128, 4.677, 7.392], [-1.692, 1.754, 7.392], [-0.564, 6.431, 7.392], [-3.385, 3.508, 7.392], [-5.642, 2.923, 6.758], [-2.821, 5.847, 6.758], [-7.334, 4.677, 6.758], [-4.513, 7.6, 6.758], [-9.026, 6.431, 6.758], [-6.206, 9.354, 6.758], [0.564, 2.339, 6.758], [3.385, 5.262, 6.758], [-1.128, 4.093, 6.758], [1.692, 7.016, 6.758]]}}], "notes_on_the_results": {"notes": ["a bond in the sheet has changed by over 10%, so the barriers only say where the free sheet's edges would lie"]}, "run_times": ["starting structure from the learned potential PET-MAD, 2 runs (98 to 118 atoms): 128 to 206 s each on 16 vCPUs (AMD EPYC).", "r²SCAN+rVV10 relaxation in our DFT code, 4 runs (98 to 118 atoms): 3,891 to 5,796 s each on 60 vCPUs (AMD EPYC).", "r²SCAN+rVV10 single point in our DFT code, 2 runs (98 to 118 atoms): 2,552 to 7,101 s each on 60 vCPUs (AMD EPYC).", "r²SCAN+rVV10 single points on the whole and its two parts in our DFT code, 2 runs (98 to 118 atoms): 1,138 to 1,608 s each on 60 vCPUs (AMD EPYC)."]}